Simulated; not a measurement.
{"material": "amorphous SiO₂/largely crystalline HfO₂ with an oxide layer of Po", "family": "dipole layers between amorphous silica and largely crystalline hafnia", "design": {"dopant": "Po", "codopant": null, "share": 50}, "added_cations_1e14_per_cm2": {"Po": 7.26}, "method": "Learned potentials made this structure. NEP89 quenched the two films, and PET-MAD relaxed them, and then, with every mass set to 25 u, melted the middle of the stack at 5000 K, held it at 3200 K for 4.5 ps, cooled it to 1400 K in 9 ps and then to 100 K, and relaxed it. r²SCAN at 500 eV (PAW, Γ point, dipole correction) then relaxed it for up to 12 steps, towards 0.12 eV/Å. Atoms tagged 0 stayed where the potentials put them, and those tagged 2 moved as one body. The undoped stacks' and crystalline oxides' values were calculated beforehand in the DFT code, with the same PAW files. A threshold shift is the vacuum step of a blank, which is the same stack with a layer of HfO₂, less this stack's.", "check_against_measurements": "This method missed its check: for six elements, differences between mean shifts were 0.32 V off, where 0.25 was allowed and predicting no change gives 0.44. That supports a large change's direction, and not its size. The other quantities are unchecked. No measured shift was compared for Po.", "limits": "There is no silicon channel, gate metal or fixed charge, and the layer was put at the interface by hand. The potentials have no explicit long-range electrostatics. PET-MAD's energies favour large dipoles more than r²SCAN's do, so it probably exaggerates differences between layers. The slab's free faces can set its gap. The melt's height is fixed by an assumed volume for each oxide, which the added thickness mostly repeats.", "note": "This is one small glass. Its step scatters from glass to glass by 0.6 to 1.2 V, depending on the layer, so only the mean of many is a prediction. A state's shares are as the DFT code divides it among the atoms, and another division would give other shares.", "zero_of_the_shifts": "The blank only adds HfO₂ to HfO₂, which should shift nothing, yet its vacuum step lies 0.26 ± 0.05 V from that of the stack with no layer, for an unknown cause. So the zero of these shifts is unsure by about that much, and those from the blank were mostly more negative than the measured ones.", "threshold_shift_of_all_cells_V": {"mean": -0.785, "standard_error": 0.059, "cells": 126, "mean_from_the_stack_with_no_layer": -0.517}, "r2SCAN": {"vacuum_step_hafnia_less_silica_eV": 0.991, "slab_gap_eV": 2.031, "highest_filled_state_shares": {"Si": 0.0, "O": 0.94, "Hf": 0.06, "Po": 0.0}, "lowest_empty_state_shares": {"Si": 0.01, "O": 0.45, "Hf": 0.02, "Po": 0.52}, "threshold_shift_V": -1.387, "largest_force_left_eV_per_angstrom": 0.071, "dopants": {"Po": {"effective_coordination_number": 3.91, "oxygen_bond_angstrom": 2.114, "share_of_its_oxygens_on_Si": 0.41, "share_of_its_oxygens_on_Hf": 0.52}}, "Si_O_Si_bridges": 39, "oxygens_on_one_Si": 18, "O_O_bonds": 0}, "structure_from_the_learned_potentials": {"cell_angstrom": [10.5, 10.5, 31.0], "elements": "Si O O Si Si Si Si O O Si Si O Si O O O O O O Si O O Si O O O O Si O Si O Si O O O O O O Si O O O Si O Si O Si Si O Si O Si Si O O Si O O O O O O O Si O Si O O O O O O O O O O Hf O O O O O O Hf Hf O Hf Hf Hf Hf O Hf O O Hf Hf Hf O O O O O O Hf Hf O O O O O O O Hf O O Hf O O O O O Hf O Hf O O O O O O O Hf O Hf O Hf Hf O O O Hf O Hf Hf O O Po O Po O Po O O O O O O Po Po Po Po O O O O O Po O", "tags": "111001111100101010001101100110101000101010111000011100101001101101110101111211211211111112111211211121221121112122111221211122121221121121112211111111111111111111111111", "positions_angstrom": [[1.57, 2.854, 18.022], [3.928, 3.886, 10.917], [4.071, 0.465, 12.316], [3.596, 3.694, 6.767], [5.059, 10.08, 8.587], [8.717, 4.549, 11.884], [10.49, 5.438, 16.053], [0.924, 1.913, 11.729], [1.764, 2.278, 16.509], [10.166, 7.826, 14.339], [6.963, 6.134, 8.355], [6.933, 4.547, 8.645], [0.516, 0.392, 11.25], [4.485, 0.013, 5.377], [5.708, 3.541, 13.392], [4.47, 0.942, 7.891], [8.052, 1.373, 18.216], [0.477, 1.61, 8.034], [4.698, 9.013, 7.439], [1.615, 8.083, 7.226], [3.364, 4.881, 13.151], [10.425, 5.968, 9.434], [4.222, 6.594, 6.72], [10.334, 4.684, 11.56], [8.147, 3.53, 10.787], [10.227, 4.294, 7.376], [6.672, 10.283, 8.754], [3.618, 5.28, 11.595], [4.09, 1.62, 18.806], [5.058, 1.201, 6.374], [8.713, 3.912, 13.356], [3.952, 9.093, 5.976], [10.112, 0.15, 9.909], [4.401, 7.62, 5.439], [2.312, 8.982, 6.017], [0.42, 6.954, 7.154], [9.588, 8.688, 15.611], [8.428, 6.353, 7.652], [4.243, 2.946, 9.685], [5.656, 6.439, 7.462], [10.227, 10.268, 12.487], [4.059, 3.789, 8.315], [3.462, 0.332, 10.84], [3.291, 1.673, 9.975], [7.204, 3.227, 9.539], [4.502, 2.638, 5.923], [7.608, 0.792, 7.855], [0.862, 3.185, 7.851], [8.03, 2.126, 8.726], [6.472, 6.766, 11.319], [7.287, 1.174, 12.184], [0.868, 4.988, 10.322], [9.959, 5.845, 7.893], [2.048, 3.235, 6.751], [6.505, 8.107, 12.218], [10.395, 0.1, 8.288], [6.834, 7.0, 9.731], [1.39, 3.783, 9.278], [3.802, 5.15, 6.119], [1.962, 10.156, 10.964], [0.309, 3.801, 18.312], [8.996, 0.065, 7.426], [9.507, 4.102, 15.843], [4.336, 4.024, 14.137], [0.916, 9.347, 8.027], [8.921, 3.09, 14.709], [5.791, 2.526, 9.869], [4.345, 9.763, 9.974], [6.688, 1.162, 6.539], [2.182, 5.751, 10.951], [2.917, 7.122, 7.635], [7.661, 5.781, 11.87], [3.243, 7.683, 21.98], [2.325, 6.74, 18.211], [4.001, 10.374, 21.524], [6.768, 0.08, 25.623], [3.315, 5.572, 16.962], [1.939, 8.91, 19.504], [8.697, 5.856, 23.983], [1.277, 3.586, 21.13], [6.166, 2.979, 18.357], [9.962, 3.816, 23.242], [10.079, 6.271, 14.726], [7.792, 3.089, 19.859], [6.124, 8.008, 18.356], [1.477, 1.607, 19.021], [6.008, 0.901, 18.141], [5.819, 6.195, 20.829], [0.22, 2.206, 22.081], [5.295, 5.656, 24.493], [9.14, 7.355, 21.923], [5.554, 2.199, 22.667], [4.066, 2.581, 21.297], [3.608, 9.248, 24.451], [5.9, 9.889, 20.946], [10.306, 5.736, 22.54], [7.634, 7.434, 23.277], [6.22, 4.128, 20.663], [3.985, 7.443, 13.874], [4.978, 9.833, 19.023], [6.68, 4.658, 25.467], [4.433, 7.584, 16.754], [0.4, 7.357, 23.747], [5.528, 9.699, 24.433], [2.672, 6.931, 20.271], [6.346, 8.123, 21.756], [7.441, 2.523, 23.533], [6.287, 5.858, 22.765], [4.65, 7.434, 19.664], [0.727, 6.29, 20.515], [2.019, 2.319, 23.368], [10.065, 9.577, 20.835], [2.772, 0.391, 23.195], [6.093, 7.727, 24.603], [9.02, 4.539, 20.756], [9.089, 0.07, 19.538], [3.776, 5.192, 20.69], [6.413, 0.112, 22.816], [4.653, 3.943, 23.47], [9.262, 1.812, 20.632], [3.541, 6.388, 24.995], [2.81, 3.885, 22.371], [2.885, 3.908, 18.193], [2.806, 0.309, 19.8], [8.576, 9.114, 23.894], [9.92, 0.648, 23.338], [4.126, 9.801, 14.891], [8.932, 2.243, 25.572], [7.133, 6.758, 19.478], [1.868, 5.482, 22.96], [4.488, 1.134, 24.019], [3.281, 1.014, 16.015], [1.261, 8.202, 14.405], [8.21, 0.772, 24.454], [6.455, 1.427, 20.572], [10.193, 9.089, 22.731], [8.334, 3.899, 24.668], [8.177, 4.524, 18.396], [1.646, 0.727, 21.441], [5.083, 5.21, 18.124], [2.491, 7.515, 23.751], [1.486, 9.446, 23.499], [10.008, 5.317, 19.204], [4.519, 3.497, 19.499], [7.565, 2.302, 15.139], [10.102, 6.294, 17.38], [8.61, 10.412, 16.057], [1.966, 0.553, 14.355], [1.343, 2.399, 13.713], [4.921, 6.217, 11.377], [6.743, 4.742, 16.95], [3.576, 2.626, 14.532], [7.521, 9.951, 14.18], [5.198, 1.265, 16.362], [7.377, 9.506, 19.477], [6.917, 6.814, 16.721], [6.843, 9.598, 16.863], [6.067, 1.48, 13.713], [1.271, 8.644, 17.557], [8.184, 9.557, 12.215], [5.511, 8.086, 15.103], [4.609, 4.924, 15.452], [10.048, 9.933, 17.863], [1.596, 5.164, 15.983], [2.596, 10.175, 17.357], [9.256, 7.952, 13.033], [2.819, 9.129, 13.385], [9.989, 1.862, 14.51]]}, "structure_after_r2SCAN": {"cell_angstrom": [10.5, 10.5, 31.0], "elements": "Si O O Si Si Si Si O O Si Si O Si O O O O O O Si O O Si O O O O Si O Si O Si O O O O O O Si O O O Si O Si O Si Si O Si O Si Si O O Si O O O O O O O Si O Si O O O O O O O O O O Hf O O O O O O Hf Hf O Hf Hf Hf Hf O Hf O O Hf Hf Hf O O O O O O Hf Hf O O O O O O O Hf O O Hf O O O O O Hf O Hf O O O O O O O Hf O Hf O Hf Hf O O O Hf O Hf Hf O O Po O Po O Po O O O O O O Po Po Po Po O O O O O Po O", "tags": "111001111100101010001101100110101000101010111000011100101001101101110101111211211211111112111211211121221121112122111221211122121221121121112211111111111111111111111111", "positions_angstrom": [[1.198, 2.641, 18.171], [3.91, 3.876, 10.911], [3.934, 0.302, 12.4], [3.596, 3.694, 6.767], [5.059, 10.08, 8.587], [8.667, 4.498, 11.91], [10.172, 5.268, 16.186], [0.841, 1.814, 11.798], [1.431, 2.108, 16.642], [9.903, 7.746, 14.592], [6.963, 6.134, 8.355], [6.933, 4.547, 8.645], [0.474, 0.301, 11.248], [4.485, 0.013, 5.377], [5.453, 3.399, 13.543], [4.47, 0.942, 7.891], [7.664, 0.989, 18.177], [0.477, 1.61, 8.034], [4.698, 9.013, 7.439], [1.615, 8.083, 7.226], [3.199, 4.768, 13.159], [10.402, 5.949, 9.445], [4.222, 6.594, 6.72], [10.287, 4.633, 11.569], [8.094, 3.491, 10.807], [10.227, 4.294, 7.376], [6.672, 10.283, 8.754], [3.564, 5.232, 11.642], [3.686, 1.409, 18.902], [5.058, 1.201, 6.374], [8.626, 3.828, 13.371], [3.952, 9.093, 5.976], [10.077, 0.138, 9.894], [4.401, 7.62, 5.439], [2.312, 8.982, 6.017], [0.42, 6.954, 7.154], [9.265, 8.511, 15.874], [8.428, 6.353, 7.652], [4.224, 2.925, 9.689], [5.656, 6.439, 7.462], [10.24, 10.068, 12.452], [4.059, 3.789, 8.315], [3.43, 0.265, 10.877], [3.304, 1.639, 10.038], [7.183, 3.219, 9.53], [4.502, 2.638, 5.923], [7.608, 0.792, 7.855], [0.862, 3.185, 7.851], [8.03, 2.126, 8.726], [6.43, 6.726, 11.333], [7.078, 1.127, 12.295], [0.835, 4.963, 10.339], [9.959, 5.845, 7.893], [2.048, 3.235, 6.751], [6.446, 8.103, 12.158], [10.395, 0.1, 8.288], [6.792, 6.959, 9.745], [1.39, 3.783, 9.278], [3.802, 5.15, 6.119], [1.926, 10.099, 10.909], [-0.074, 3.578, 18.44], [8.996, 0.065, 7.426], [9.158, 3.978, 15.924], [4.069, 3.902, 14.232], [0.916, 9.347, 8.027], [8.675, 2.976, 14.736], [5.775, 2.513, 9.851], [4.36, 9.758, 9.983], [6.688, 1.162, 6.539], [2.14, 5.73, 10.975], [2.917, 7.122, 7.635], [7.635, 5.754, 11.886], [2.866, 7.396, 22.13], [1.97, 6.557, 18.302], [3.613, 10.119, 21.693], [6.352, -0.179, 25.783], [2.957, 5.347, 17.117], [1.591, 8.731, 19.645], [8.282, 5.597, 24.142], [0.86, 3.318, 21.284], [5.828, 2.737, 18.555], [9.546, 3.557, 23.401], [9.868, 6.163, 14.868], [7.393, 2.929, 20.08], [5.763, 7.753, 18.517], [1.111, 1.363, 19.132], [5.59, 0.666, 18.3], [5.389, 5.967, 21.012], [-0.201, 1.956, 22.279], [4.88, 5.397, 24.652], [8.731, 7.095, 22.08], [5.122, 1.975, 22.887], [3.676, 2.303, 21.43], [3.192, 8.988, 24.61], [5.5, 9.636, 21.113], [9.884, 5.482, 22.721], [7.219, 7.175, 23.436], [5.808, 3.872, 20.876], [3.661, 7.391, 13.86], [4.569, 9.61, 19.18], [6.264, 4.398, 25.626], [4.036, 7.392, 16.846], [-0.016, 7.098, 23.906], [5.112, 9.44, 24.592], [2.294, 6.71, 20.407], [5.932, 7.861, 21.896], [7.026, 2.264, 23.693], [5.869, 5.6, 22.922], [4.258, 7.195, 19.779], [0.36, 6.075, 20.62], [1.604, 2.06, 23.527], [9.636, 9.319, 20.985], [2.356, 0.132, 23.355], [5.678, 7.468, 24.762], [8.634, 4.348, 20.925], [8.63, -0.166, 19.764], [3.375, 4.949, 20.826], [5.998, -0.147, 22.975], [4.238, 3.684, 23.629], [8.854, 1.606, 20.764], [3.126, 6.129, 25.154], [2.384, 3.633, 22.519], [2.498, 3.703, 18.365], [2.432, 0.121, 20.007], [8.161, 8.854, 24.054], [9.505, 0.389, 23.498], [3.787, 9.661, 15.001], [8.517, 1.984, 25.732], [6.708, 6.447, 19.625], [1.453, 5.223, 23.12], [4.072, 0.875, 24.179], [2.939, 0.852, 16.16], [0.997, 8.192, 14.676], [7.794, 0.513, 24.613], [6.157, 1.109, 20.617], [9.778, 8.828, 22.904], [7.918, 3.64, 24.827], [7.826, 4.264, 18.531], [1.244, 0.482, 21.595], [4.705, 4.948, 18.258], [2.076, 7.256, 23.91], [1.071, 9.187, 23.658], [9.636, 5.095, 19.357], [4.134, 3.256, 19.657], [7.309, 2.219, 15.161], [9.772, 6.084, 17.53], [8.247, 10.247, 16.384], [1.702, 0.484, 14.43], [1.096, 2.314, 13.788], [4.891, 6.156, 11.479], [6.384, 4.521, 17.124], [3.244, 2.538, 14.621], [7.246, 9.882, 14.287], [4.862, 1.107, 16.489], [6.97, 9.188, 19.615], [6.534, 6.558, 16.879], [6.432, 9.355, 16.965], [5.847, 1.342, 13.81], [0.884, 8.452, 17.74], [8.044, 9.528, 12.406], [5.092, 7.928, 15.239], [4.284, 4.824, 15.548], [9.638, 9.749, 18.081], [1.265, 4.921, 16.104], [2.198, 9.916, 17.332], [9.054, 7.933, 13.254], [2.455, 9.056, 13.496], [9.759, 1.764, 14.548]]}, "run_times": ["melt and quench of 2 cells with the learned potential PET-MAD, 64 runs (168 atoms): 2,073 to 5,626 s each on 4 vCPUs (AMD EPYC, Intel Xeon).", "r²SCAN relaxation, 128 runs (168 atoms): 518 to 2,267 s each on 16 vCPUs (AMD EPYC, Intel Xeon).", "HSE06 single point, 4 runs (168 atoms): 678 to 897 s each on 16 vCPUs (AMD EPYC)."]}